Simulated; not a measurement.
{"formula": "Rb2HgU3S8", "space_group": "Cm", "property": "magnetic ground state among collinear orders", "method": {"name": "r²SCAN+rVV10", "program": "dft", "known_error": "On compounds of Ce, Yb and the actinides in our tests, it told rightly whether a magnet has a net moment or is an antiferromagnet in 29 of 41, and gave moments to 30 of 43 that have no magnetic order. Its competing phases and elements may have used any of our builds. Put on one zero, their energies agreed within 0.13 meV per atom in nine of ten, but about one magnetic run in fifty ended in another state."}, "notes": ["The moments are spins alone, and a site's is that within a sphere whose radius is about 0.4 of its atom's shortest bond.", "A label such as U2 counts that element's sites, in the structure's order.", "The values with spin–orbit coupling rest on a further run, with no atom moved and the spins started along c. All the others leave it out. A small change in an actinide's spin doesn't show that the coupling matters little.", "The polarisation is averaged over about 0.1 eV.", "A partly filled 5f shell has several states in r²SCAN, and a calculation can end in one that is up to 0.1 eV per atom above the lowest, with another gap and another ranking of the magnetic orders. An order of the 5f electrons can distort a crystal far more here than it really does: in our tests it strained a cubic one by 3.5%.", "The moments on uranium are the spins alone, without the orbital moment, which opposes the spin and is usually as large or larger. The real moments on uranium, and their order, may be quite different, or they may vanish.", "r²SCAN+rVV10 can give a metal moments that are too large, or that the real one lacks, and can choose the wrong order."], "caution": "Some of these results are doubtful; see the notes after them.", "structure": {"cell": {"a": 14.041, "b": 7.933, "c": 8.359, "beta": 109.53}, "sites": [["Rb", "2a", 0, 0, 0], ["Rb", "2a", 0.3365, 0, 0.0435], ["Hg", "2a", 0.547, 0, 0.9226], ["U", "2a", 0.9329, 0, 0.4895], ["U", "4b", 0.1852, 0.2515, 0.4954], ["S", "2a", 0.1335, 0, 0.6797], ["S", "2a", 0.2165, 0, 0.3159], ["S", "2a", 0.6576, 0, 0.6762], ["S", "2a", 0.7347, 0, 0.3128], ["S", "4b", 0.3806, 0.2655, 0.6621], ["S", "4b", 0.4893, 0.2666, 0.321]], "relaxed_in": "r²SCAN+rVV10", "starting_structure": "a calculated one from the Alexandria database"}, "values": {"magnetic_order": "ferromagnetic", "kind_of_order_is_decided_in_this_method": false, "net_moment_μB_per_formula_unit": 4.0, "magnetisation_T": 0.11, "site_moments_μB": {"U2": 1.52, "U1": 1.25, "S1": -0.07, "S4": -0.08, "S6": -0.09, "S2": -0.09, "S5": -0.09, "S3": -0.1}, "spin_polarisation_at_fermi_level_percent": 100, "whole_band_gap_of_the_insulating_spin_eV": 1.65, "with_spin_orbit": {"sizes_of_spin_moments_μB": {"U": {"from": 1.16, "to": 1.35}}, "net_spin_moment_μB_per_formula_unit": 3.68}, "without_it_on_the_same_k_points": {"sizes_of_spin_moments_μB": {"U": {"from": 1.25, "to": 1.51}}, "net_spin_moment_μB_per_formula_unit": 4.0}, "list_of_orders": [{"order": "spins opposed in none of the U2–U2 pairs at 3.94 Å, none at 3.99 Å, none of the U1–U2 pairs at 4.01 Å, none at 4.05 Å and all at 8.11 Å", "energy_meV_per_magnetic_atom": -0.1}, {"order": "parallel spins", "energy_meV_per_magnetic_atom": 0}, {"order": "spins opposed in none of the U2–U2 pairs at 3.94 Å, none at 3.99 Å, all of the U1–U2 pairs at 4.01 Å, none at 4.05 Å and all at 8.11 Å", "energy_meV_per_magnetic_atom": 4.5}, {"order": "spins opposed in all of the U2–U2 pairs at 3.94 Å, none at 3.99 Å, half of the U1–U2 pairs at 4.01 Å, none at 4.05 Å and half at 8.11 Å", "energy_meV_per_magnetic_atom": 15.2}]}, "ground_state": {"method": "r²SCAN+rVV10", "program": "dft", "energy_above_hull_meV_per_atom": 113}, "notes_on_the_results": {"notes": ["By their coarse meshes of k-points, the list's energies can be several meV off.", "The crystal's relaxation moved far from the starting structure.", "The crystal's relaxation began in space group R3m with 14 atoms in the primitive cell, and didn't keep that symmetry.", "The magnetic order is undecided, since the lowest states are too close to rank with confidence. One of them has opposed spins and no net moment, and the values are for another.", "This is the lowest state found from 22 collinear starts. The list's distances and energies, per U, are from rougher runs with fewer k-points, on one structure close to the final one. The differences below zero are too small for those runs to tell, and the lowest had no final run. With the full k-points, and relaxed, the order of another kind that might have come closest (at +27 in the rougher runs) lies 4.6 meV per U above this state. The list leaves out further states, from +4.8 up.", "The states in the list of orders may have different fillings of the f orbitals, and much of their differences in energy may not be a coupling of the spins.", "Parallel spins gain 50 meV per U by a distortion that changes the crystal's symmetry, to which an opposed order led. Much of that gain may come from another filling of the f orbitals, and not from the atoms' moves.", "It is a half-metal, with its gap in the minority spin. r²SCAN puts the filled 5f levels of uranium too high and the empty ones too low, which can close a gap, and then makes its magnetic order and spin polarisation unreliable.", "The ground state's bands, in r²SCAN+rVV10, touch or overlap only slightly, and that functional can close a real gap.", "Spin–orbit coupling takes the ground state's density of states at the Fermi level from 0.14 to 0.22 per eV per atom. The coupling's change in the states at the Fermi level is only rough, above all near a band's edge, since its tetrahedra aren't corrected for the bands' curvature."]}}